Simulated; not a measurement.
{"formula": "Ta5Mo4", "space_group": "I4/mmm", "property": "relaxed structure and formation energy", "method": {"name": "r²SCAN", "program": "dft", "known_error": "On alloys and other crystals with few anions or none in our tests, it missed measured formation enthalpies by 0.05 eV per atom and volumes by 1.5% on average. Its competing phases and elements may have used any of our builds. Put on one zero, their energies agreed within 0.13 meV per atom in nine of ten, but about one magnetic run in fifty ended in another state."}, "notes": ["A learned potential took the relaxation's first steps, and DFT finished it. No distortion of lower symmetry was looked for, except any that an order of spins or orbitals brings, so the crystal may be unstable against one.", "The values with spin–orbit coupling rest on a further run, with no atom moved. All the others leave it out.", "The hull is built from a list of measured and predicted phases of these elements, in the same method. Most of those were relaxed by a learned potential and then loosely by DFT, which in a few left the potential's cell as it was.", "In our tests the cohesive energies of 22 transition metals missed by 0.4 eV per atom on average, and a compound carries its elements' errors in proportion.", "The states at the Fermi level are averaged over about 0.1 eV.", "A label such as Ta1 counts that element's sites, in the structure's order.", "The formation energy is relative to bcc Ta and bcc Mo."], "values": {"formation_energy_eV_per_atom": -0.166, "energy_above_hull_meV_per_atom": 21, "cohesive_energy_eV_per_atom": 7.09, "band_gap_eV": 0.0, "states_at_fermi_level_per_eV_per_atom": 0.64, "unenhanced_sommerfeld_coefficient_mJ_per_K2_per_mol_of_atoms": 1.5, "density_g_per_cm3": 14.13, "volume_Å3_per_atom": 16.83, "magnetic_order": "none", "formation_energy_with_spin_orbit_eV_per_atom": -0.171, "band_gap_with_spin_orbit_eV": 0.0, "states_at_fermi_level_with_spin_orbit_per_eV_per_atom": 0.64, "dimensions_of_bonding": 3, "is_polar": false, "nearest_neighbours_Å": {"Mo–Mo": 2.75, "Ta–Mo": 2.75}, "neighbours": {"Ta1": "8 Mo at 2.82 Å and 6 Ta (4 at 3.16 and 2 at 3.21 Å)", "Ta2": "6 Mo (4 at 2.75 and 2 at 3.21 Å) and 8 Ta at 2.89 to 3.39 Å", "Mo": "6 Mo (2 at 2.75, 2 at 3.21 and 2 at 3.28 Å) and 8 Ta (4 at 2.75, 2 at 2.82 and 2 at 3.21 Å)"}, "lowest_mixture_of_other_formulas": [{"formula": "Ta3Mo2", "space_group": "R-3m", "share_of_atoms": 0.556, "formation_energy_eV_per_atom": -0.177, "structure_is_from": "Alexandria"}, {"formula": "TaMo", "space_group": "Pm-3m", "share_of_atoms": 0.444, "formation_energy_eV_per_atom": -0.199, "structure_is_from": "OQMD"}], "energy_above_that_mixture_meV_per_atom": 21}, "structure": {"cell": {"a": 9.708, "c": 3.213}, "sites": [["Ta", "2a", 0, 0, 0], ["Ta", "8i", 0.3252, 0, 0], ["Mo", "8h", 0.3311, 0.3311, 0]], "relaxed_in": "r²SCAN", "before_relaxation": {"source": "a calculated one from the Alexandria database", "space_group": "I4/mmm", "cell": {"a": 9.749, "c": 3.227}, "sites": [["Ta", "2a", 0, 0, 0], ["Ta", "8i", 0.3263, 0, 0], ["Mo", "8h", 0.3315, 0.3315, 0]]}}, "notes_on_the_results": {"notes": ["Another structure of this formula, one built by analogy with a form of Ta₂W₃Mo₄, in space group P-3m1, lies 19 meV per atom below the crystal. That structure has a formation energy of −0.185 eV per atom and 16.8 Å³ per atom, and is listed with 9 atoms in its primitive cell. On its own mesh of k-points, that structure's gap is zero in r²SCAN.", "The relaxed crystal is itself among the listed phases, one from Alexandria.", "No lower state came from starting with parallel or opposed spins."]}, "run_times": {"relaxation_and_ground_state": ["The learned potential PET-MAD, first guess at the structure, which DFT may not use (9 atoms): 15 s on 4 vCPUs (AMD EPYC).", "r²SCAN single point, 10 runs (9 atoms): from 3 s (375 k-points, light settings) to 29 s (375 k-points, spin-polarised, light settings) on 4 vCPUs, summing to 3.0 min.", "r²SCAN single point, 3 runs (18 atoms, 160 k-points, spin-polarised, light settings): 13 to 26 s each on 16 vCPUs (AMD EPYC), summing to 58 s.", "r²SCAN relaxation (9 atoms, 375 k-points, 6 steps): 21 s on 4 vCPUs (Intel Xeon 6975P-C).", "r²SCAN single point with band energies (9 atoms, 375 k-points, bands at 150 k-points): 15 s on 4 vCPUs (AMD EPYC 9R45).", "r²SCAN single point with density of states (9 atoms, 135 k-points, 1,080-point k-mesh for the density of states): 28 s on 4 vCPUs (Intel Xeon Platinum 8375C).", "r²SCAN+SOC single point with density of states (9 atoms, 135 k-points, 1,080-point k-mesh for the density of states): 51 s on 4 vCPUs (Intel Xeon Platinum 8375C).", "Together these used 36 vCPU-minutes."]}}